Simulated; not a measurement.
{"formula": "TlRuF5", "space_group": "C2/c", "property": "magnetic ground state among collinear orders", "method": {"name": "r²SCAN", "program": "dft", "known_error": "On insulators without a U in our tests, it told rightly whether a magnet has a net moment or is an antiferromagnet in 124 of 135, missed measured ordered moments by 0.4 μB on average, and gave an order to 9 of 22 that really have none. Its competing phases and elements may have used any of our builds. Put on one zero, their energies agreed within 0.13 meV per atom in nine of ten, but about one magnetic run in fifty ended in another state."}, "notes": ["The moments are spins alone, and a site's is that within a sphere whose radius is about 0.4 of its atom's shortest bond. That holds only a third to three quarters of a 4d or 5d ion's spin.", "A label such as F2 counts that element's sites, in the structure's order.", "The values with spin–orbit coupling rest on a further run, with no atom moved and the spins started along c. All the others leave it out.", "The magnetic orders were compared without spin–orbit coupling, which is strong on Ru, and can change which is lowest."], "caution": "Some of these results are doubtful; see the notes after them.", "structure": {"cell": {"a": 7.913, "b": 7.737, "c": 7.468, "beta": 94.14}, "sites": [["Tl", "4e", 0, 0.5157, 0.25], ["Ru", "4a", 0, 0, 0], ["F", "4e", 0, -0.0895, 0.25], ["F", "8f", 0.0741, 0.2274, 0.0743], ["F", "8f", 0.2295, 0.061, 0.4936]], "relaxed_in": "r²SCAN", "starting_structure": "a calculated one from the Alexandria database"}, "values": {"magnetic_order": "antiferromagnetic", "kind_of_order_is_decided_in_this_method": true, "net_moment_μB_per_formula_unit": 0.0, "site_moments_μB": {"Ru": [1.15, -1.15], "F2": [0.06, -0.06], "F3": [0.12, -0.12]}, "with_spin_orbit": {"sizes_of_spin_moments_μB": {"Ru": 1.14}}, "without_it_on_the_same_k_points": {"sizes_of_spin_moments_μB": {"Ru": 1.15}}, "list_of_orders": [{"order": "spins opposed in none of the Ru–Ru pairs at 3.75 Å, all at 5.51 Å and all at 6.51 Å", "energy_meV_per_magnetic_atom": -1.1}, {"order": "parallel spins", "energy_meV_per_magnetic_atom": 0}, {"order": "the ground state's order (spins opposed in all of the Ru–Ru pairs at 3.75 Å, all at 5.51 Å and none at 6.51 Å)", "energy_meV_per_magnetic_atom": 4.8}, {"order": "spins opposed in half of the Ru–Ru pairs at 3.75 Å, all at 5.51 Å and half at 6.51 Å", "energy_meV_per_magnetic_atom": 5.0}]}, "ground_state": {"method": "r²SCAN", "program": "dft", "energy_above_hull_meV_per_atom": 12}, "notes_on_the_results": {"notes": ["By their coarse meshes of k-points, the list's energies can be several meV off.", "The crystal's relaxation moved far from the starting structure.", "Spins are opposed in all of the Ru–Ru pairs at 3.73 Å. The spins form alternating (1 0 −1) layers, 2.8 Å apart.", "This is the lowest state found from nine collinear starts. The list's distances and energies, per Ru, are from rougher runs with fewer k-points, on the structure relaxed from parallel spins. With the two compared states relaxed and with the full k-points, this state lies 7.7 meV per Ru below parallel spins. The order that is lowest in the list ends 6.6 meV per Ru above this one. The list leaves out further states, from +5.0 up.", "This order ends lower than in the list, after a relaxation that strains the crystal by up to 2.1% and shifts atoms by up to 0.07 Å.", "Without a U, the gap in r²SCAN of a compound with moments on an open d shell can be several times too narrow."]}}